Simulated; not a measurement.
{"formula": "Gd2Sc2Ga2O", "space_group": "I4/mmm", "property": "relaxed structure and formation energy", "method": {"name": "r²SCAN", "program": "dft", "known_error": "On alloys and other crystals with few anions or none in our tests, it missed measured formation enthalpies by 0.05 eV per atom and volumes by 1.5% on average. Its competing phases and elements may have used any of our builds. Put on one zero, their energies agreed within 0.13 meV per atom in nine of ten, but about one magnetic run in fifty ended in another state."}, "notes": ["A learned potential took the relaxation's first steps, and DFT finished it. No distortion of lower symmetry was looked for, except any that an order of spins or orbitals brings, so the crystal may be unstable against one.", "The hull is built from a list of measured and predicted phases of these elements, in the same method. Most of those were relaxed by a learned potential and then loosely by DFT, which in a few left the potential's cell as it was.", "In our tests the cohesive energies of 22 transition metals missed by 0.4 eV per atom on average, and a compound carries its elements' errors in proportion.", "The states at the Fermi level are averaged over about 0.1 eV.", "Our list of phases has no other structure of this formula, so none was compared.", "r²SCAN can choose the wrong magnetic order in a metal."], "caution": "Some of these results are doubtful; see the notes after them.", "values": {"formation_energy_eV_per_atom": -1.425, "energy_above_hull_meV_per_atom": 0, "cohesive_energy_eV_per_atom": 4.94, "band_gap_eV": 0.0, "states_at_fermi_level_per_eV_per_atom": 0.34, "unenhanced_sommerfeld_coefficient_mJ_per_K2_per_mol_of_atoms": 0.81, "density_g_per_cm3": 6.46, "volume_Å3_per_atom": 20.55, "magnetic_order": "antiferromagnetic", "kind_of_order_is_decided_in_this_method": false, "net_moment_μB_per_formula_unit": 0.0, "dimensions_of_bonding": 3, "is_polar": false, "nearest_neighbours_Å": {"Sc–O": 2.15, "Gd–O": 2.65, "Sc–Ga": 2.92}, "neighbours": {"Gd": "1 O at 2.65 Å, 5 Ga at 3.12 Å and 4 Sc at 3.41 Å", "Sc": "2 O at 2.15 Å (180° apart), 4 Ga at 2.92 Å, 4 Sc at 3.05 Å and 4 Gd at 3.41 Å", "Ga": "4 Sc at 2.92 Å and 5 Gd at 3.12 Å", "O": "4 Sc at 2.15 Å and 2 Gd at 2.65 Å [OSc₄Gd₂ octahedron]"}, "shortest_distances_of_other_pairs_Å": {"Gd–Gd": 3.91, "Ga–Ga": 3.95}, "lowest_mixture_of_other_formulas": [{"formula": "GdScGa", "space_group": "Pnma", "share_of_atoms": 0.571, "formation_energy_eV_per_atom": -0.567, "structure_is_by_analogy": true}, {"formula": "Sc2O3", "space_group": "Ia-3", "share_of_atoms": 0.238, "formation_energy_eV_per_atom": -3.857, "structure_is_from": "the Materials Project"}, {"formula": "GdGa", "space_group": "Cmcm", "share_of_atoms": 0.191, "formation_energy_eV_per_atom": -0.704, "structure_is_from": "the Materials Project"}], "energy_above_that_mixture_meV_per_atom": -49}, "structure": {"cell": {"a": 4.31, "c": 15.491}, "sites": [["Gd", "4e", 0, 0, 0.1708], ["Sc", "4c", 0, 0.5, 0], ["Ga", "4e", 0, 0, 0.3725], ["O", "2a", 0, 0, 0]], "relaxed_in": "r²SCAN", "before_relaxation": {"source": "a guess, made by putting other elements into another crystal's structure, and relaxing or resizing it with learned potentials", "space_group": "I4/mmm", "cell": {"a": 4.301, "c": 15.537}, "sites": [["Gd", "4e", 0, 0, 0.1723], ["Sc", "4c", 0, 0.5, 0], ["Ga", "4e", 0, 0, 0.3715], ["O", "2a", 0, 0, 0]]}}, "notes_on_the_results": {"notes": ["The formation energy is relative to ferromagnetic hcp Gd, hcp Sc (ferromagnetic in r²SCAN, unlike the real metal; the moments lower that metal by about 40 meV per Sc atom), α-Ga and O₂ molecules.", "The relaxed crystal is itself among the listed phases, one built by analogy with a form of La₂Sc₂Ga₂O.", "The magnetic order is undecided, since the lowest states are too close to rank with confidence."]}, "run_times": {"relaxation_and_ground_state": ["The learned potential PET-OMat, first guess at the structure, which DFT may not use (7 atoms): 7 s on 4 vCPUs (AMD EPYC).", "r²SCAN single point, 10 runs (spin-polarised): from 17 s (7 atoms, 243 k-points, light settings) to 71 s (7 atoms, 784 k-points) on 4 vCPUs (Intel Xeon), summing to 5.7 min.", "r²SCAN single point, 6 runs (spin-polarised): from 6 s (14 atoms, 128 k-points, light settings) to 75 s (28 atoms, 128 k-points, light settings) on 16 vCPUs, summing to 3.0 min.", "r²SCAN relaxation (7 atoms, 288 k-points, spin-polarised, 5 steps): 14 s on 16 vCPUs (Intel Xeon).", "r²SCAN single point with band energies (14 atoms, 392 k-points, bands at 102 k-points, spin-polarised): 44 s on 16 vCPUs (Intel Xeon).", "Together these used 87 vCPU-minutes."]}}